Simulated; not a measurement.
{"title": "Ga dissolved in RhAl", "series": ["Ga in intermetallic compounds, on a host atom's site", "Guests in RhAl, on the Al site", "Guests in RhAl, on the Rh site"], "method": "Plane-wave PAW DFT in our DFT code, in a neutral periodic cell of the ideal crystal, of fixed size, at 0 K, with no zero-point energy or spin–orbit coupling. The learned potential PET-OMat-S 1.0 proposed starting structures, and gives none of the values. r²SCAN relaxed them with quicker settings: a 2×2×2 k-mesh, a smearing of 0.2 eV, coarser grids, larger cores for a host's late metals, and plane waves that fade out around 390 eV. r²SCAN's energies are single points at those structures, on a 8×8×8 mesh (interpolated from a coarser one) with that cutoff at 450 eV and a search for lower electronic and magnetic states, and are extrapolated from a smearing of 0.1 eV to none. PBEsol, RPBE and optB86b-vdW gave single points on the coarse mesh, with spin only where r²SCAN has moments and with those structures stretched to each one's own lattice, and take r²SCAN's correction for the mesh.", "definitions": "A solution energy is that of putting one guest atom in the crystal, and is positive where that costs energy. The guest comes from orthorhombic (α) Ga. A removed host atom goes to a reservoir at either of two limits. Each is where the host meets that pure element (face-centred cubic Rh; face-centred cubic Al) or, if that comes first, where the other element's vacancies cost nothing. Each method has its own limits, which are named as in r²SCAN. These are outer bounds, which ignore antisites, the host's other compounds and any that the guest would form. A relaxation volume is by how much the defect would swell a free crystal, from the cell's pressure. The strain energy is roughly what that swelling would take off the solution energy, and hasn't been taken off. A route's highest saddle includes the making of any vacancy, and so is its activation energy in equilibrium, along its easiest direction. Routes and sites that aren't listed aren't compared, and may be lower.", "known_errors": "These solution energies haven't been checked against measurements. In compounds, activation energies were on average 51% off the measured ones, and 9 of 10 were too high. That misses our mark for the values. In tests, a final mesh 1.6 times as dense moved 9 solution energies by 0.03 eV on average (0.9% of their size, and 0.06 eV at most). Cells of twice the size moved 15 solution energies by 0.05 eV on average (1.4% of their size, and 0.19 eV at most). VASP in our DFT code's place moved 9 solution energies by 0.01 eV on average (0.3% of their size, and 0.03 eV at most).", "doubts": ["Some of these results are doubtful; see the notes after them."], "host": {"name": "RhAl", "structure": "CsCl type", "space_group": "Pm-3m (221)", "r²SCAN lattice constants, Å": [2.979, 2.979, 2.979], "r²SCAN bulk modulus, GPa": 213, "supercell": "108 sites, at least 12.64 Å from their images", "formation energy, eV per atom": {"r²SCAN": -1.16, "PBEsol": -1.09, "RPBE": -1.06, "optB86b-vdW": -1.07}, "r²SCAN mean Bader charges, e": {"Rh": -2.15, "Al": 2.15}, "r²SCAN chemical potentials, in eV from the pure elements'": {"Rh-rich (where Al vacancies cost nothing)": {"Rh": -0.2, "Al": -2.13}, "Al-rich (where Rh vacancies cost nothing)": {"Rh": -1.98, "Al": -0.34}}}, "sites": {"on the Rh site": {"solution energy, eV": {"against pure Rh": {"r²SCAN": 3.4, "PBEsol": 3.13, "RPBE": 3.13, "optB86b-vdW": 3.18}, "Rh-rich (where Al vacancies cost nothing)": {"r²SCAN": 3.19, "PBEsol": 3.13, "RPBE": 2.89, "optB86b-vdW": 3.06}, "Al-rich (where Rh vacancies cost nothing)": {"r²SCAN": 1.41, "PBEsol": 1.2, "RPBE": 1.31, "optB86b-vdW": 1.33}}, "agreement": "r²SCAN, PBEsol, RPBE and optB86b-vdW put its value against pure Rh from 3.13 to 3.40 eV, a spread of 8% of r²SCAN's value.", "in r²SCAN": {"guest's nearest atoms' distances, Å": {"Al": [2.63, 2.63, 2.63, 2.63, 2.63, 2.63, 2.63, 2.63], "Rh": [2.97, 2.97, 2.97, 2.97, 2.97, 2.98]}, "guest's Bader charge, e": -0.76, "guest's Bader volume, Å³": 17.0, "guest's moment, μB": 0.0, "relaxation volume, Å³": 4.5, "those distances in the perfect crystal, Å": {"Al": [2.58, 2.58, 2.58, 2.58, 2.58, 2.58, 2.58, 2.58], "Rh": [2.98, 2.98, 2.98, 2.98, 2.98, 2.98]}, "guest's distance from the site, Å": 0.0, "largest move of a host atom, Å": 0.05, "strain energy of the fixed cell, eV": 0.01, "atoms around the guest (x y z from it, Å)": "Al -1.51 -1.51 -1.52; Al -1.51 -1.51 1.52; Al 1.52 -1.51 -1.52; Al -1.51 1.52 -1.52; Al 1.52 -1.51 1.52; Al -1.51 1.52 1.52; Al 1.52 1.52 -1.52; Al 1.52 1.52 1.52; Rh 0.00 -2.97 0.00; Rh -2.97 0.00 0.00; Rh 0.00 0.00 -2.97; Rh 2.97 0.00 0.00; Rh 0.00 0.00 2.97; Rh 0.00 2.98 0.00"}}, "on the Al site": {"solution energy, eV": {"against pure Al": {"r²SCAN": 0.87, "PBEsol": 0.76, "RPBE": 0.85, "optB86b-vdW": 0.84}, "Rh-rich (where Al vacancies cost nothing)": {"r²SCAN": -1.25, "PBEsol": -1.41, "RPBE": -1.04, "optB86b-vdW": -1.19}, "Al-rich (where Rh vacancies cost nothing)": {"r²SCAN": 0.53, "PBEsol": 0.52, "RPBE": 0.54, "optB86b-vdW": 0.55}}, "agreement": "r²SCAN, PBEsol, RPBE and optB86b-vdW put its value against pure Al from 0.76 to 0.87 eV, a spread of 13% of r²SCAN's value.", "in r²SCAN": {"guest's nearest atoms' distances, Å": {"Rh": [2.58, 2.58, 2.58, 2.58, 2.58, 2.58, 2.58, 2.58], "Al": [2.99, 2.99, 2.99, 2.99, 2.99, 2.99]}, "guest's Bader charge, e": 0.6, "guest's Bader volume, Å³": 10.8, "guest's moment, μB": 0.0, "relaxation volume, Å³": 0.6, "those distances in the perfect crystal, Å": {"Rh": [2.58, 2.58, 2.58, 2.58, 2.58, 2.58, 2.58, 2.58], "Al": [2.98, 2.98, 2.98, 2.98, 2.98, 2.98]}, "guest's distance from the site, Å": 0.0, "largest move of a host atom, Å": 0.01, "strain energy of the fixed cell, eV": 0.0, "atoms around the guest (x y z from it, Å)": "Rh -1.49 1.49 1.49; Rh 1.49 1.49 -1.49; Rh 1.49 -1.49 -1.49; Rh 1.49 -1.49 1.49; Rh -1.49 -1.49 1.49; Rh -1.49 1.49 -1.49; Rh 1.49 1.49 1.49; Rh -1.49 -1.49 -1.49; Al 2.99 0.00 0.00; Al 0.00 2.99 0.00; Al 0.00 0.00 2.99; Al 0.00 0.00 -2.99; Al 0.00 -2.99 0.00; Al -2.99 0.00 0.00"}}}, "compared": {"Rh-rich (where Al vacancies cost nothing)": {"lowest of these sites": {"r²SCAN": "Al site", "PBEsol": "Al site", "RPBE": "Al site", "optB86b-vdW": "Al site"}, "each route's highest saddle over the guest on its lowest site, or in a pair with a vacancy where that lies lower, eV": {"by Rh vacancies": {"r²SCAN": 9.65, "PBEsol": 9.77, "RPBE": 8.53, "optB86b-vdW": 9.14}, "by Al vacancies": {"r²SCAN": 2.22, "PBEsol": 2.14, "RPBE": 1.95, "optB86b-vdW": 1.99}}, "such a pair's depth under the lowest site, with its vacancy paid for and with no clusters, eV": {"on Al sites": {"r²SCAN": 0.12, "PBEsol": 0.06, "RPBE": 0.11, "optB86b-vdW": 0.11}}, "lowest of these routes": {"r²SCAN": "by Al vacancies", "PBEsol": "by Al vacancies", "RPBE": "by Al vacancies", "optB86b-vdW": "by Al vacancies"}}, "Al-rich (where Rh vacancies cost nothing)": {"lowest of these sites": {"r²SCAN": "Al site", "PBEsol": "Al site", "RPBE": "Al site", "optB86b-vdW": "Al site"}, "each route's highest saddle over the guest on its lowest site, eV": {"by Rh vacancies": {"r²SCAN": 4.18, "PBEsol": 3.91, "RPBE": 3.66, "optB86b-vdW": 3.84}, "by Al vacancies": {"r²SCAN": 3.88, "PBEsol": 4.02, "RPBE": 3.43, "optB86b-vdW": 3.61}}, "lowest of these routes": {"r²SCAN": "by Al vacancies", "PBEsol": "by Rh vacancies", "RPBE": "by Al vacancies", "optB86b-vdW": "by Al vacancies"}}}, "notes_on_the_results": {"doubts": ["The route by Rh vacancies has doubts, which its own record lists."]}, "run_times": ["r²SCAN relaxation of the perfect supercell, in our DFT code (108 atoms): 87 s on 16 vCPUs (AMD EPYC).", "r²SCAN single points at the full cutoff, on the fine mesh with a search for lower electronic states, and on the coarse mesh, in our DFT code, 3 runs (108 atoms): 44 to 52 s each on one H100.", "single points in PBEsol, RPBE, optB86b-vdW, in our DFT code, 3 runs (108 atoms): 9 to 14 s each on one H100.", "relaxations of a reference crystal or molecule in each functional, in our DFT code, 8 runs (1 to 8 atoms): 5 to 183 s each on 8 vCPUs (AMD EPYC).", "a search for single sites' forms with the learned potential PET-OMat-S 1.0, which only proposes structures, 2 runs (108 atoms): 30 to 33 s each on 4 vCPUs (AMD EPYC).", "r²SCAN relaxations of one site, in our DFT code, 2 runs (108 atoms): 40 to 55 s each on 8 vCPUs (AMD EPYC 9755)."]}